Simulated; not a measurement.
{"formula": "Ba3P", "space_group": "R-3m", "property": "orbital make-up of the electronic states", "method": {"name": "r²SCAN+rVV10, with Löwdin's projections of the states", "program": "our DFT code", "known_error": "In our tests on 61 crystals, our DFT code and VASP agreed within 0.05 eV on a centre and 1 point on a share nine times in ten, but another choice of orbitals often changes a share by 10 to 60% of itself, and typically moves a centre by 0.1 eV, or by 0.3 for an early metal's d and 0.7 for a metal's p."}, "notes": ["Our DFT code projects the states on free atoms' orbitals, made orthogonal by Löwdin's method, and our own script averages over energy, so counts and shares are approximate.", "A shell's centre is the mean energy of the middle 80% of its filled states, over all its element's atoms, and its marks are the means around their 10% and 90% points. Its count includes its share of the bonds, so a formally empty shell has one too.", "Energies are from the Fermi level, and states are counted down to −17 eV. A shell may have gaps between its marks, so its centre is a mean and needn't be a level. Weight in a distant band can pull a mark far out, and the centre too.", "Densities of states are of both spins, and are converged to about 5%, except beside narrow peaks and in dips. Those at the Fermi level are averaged over about 0.1 eV, so beside a steep edge they take in its tail.", "The rest of the states lies in shells that aren't named, such as most elements' outer s, or in no orbital, as between the atoms. Most metals' empty p shells aren't projected on, so their neighbours' counts and shares take in part of that weight.", "The empty d shell of Ba is projected on for the shares, and not for the counts.", "The d shell of Ba is wide enough to take in part of the neighbours' states, so its weight at the Fermi level can be too high.", "These states are calculated without spin–orbit coupling, which would split Ba 5p."], "caution": "The crystal's structure or ground state is in some doubt; see the notes after the results.", "values": {"filled_shells": {"Ba 5p": {"electrons_per_atom": 6.0, "centre_eV": -14.42, "lower_mark_eV": -15.1, "upper_mark_eV": -14.0}, "P 3p": {"electrons_per_atom": 5.0, "centre_eV": -1.82, "lower_mark_eV": -2.6, "upper_mark_eV": -1.4}}, "states_at_the_fermi_level_per_eV_per_atom": 0.18, "mean_states_per_eV_per_atom_in_ranges_from_the_fermi_level": {"−1.5 to 0 eV": 0.47, "−0.3 to 0 eV": 0.25, "0 to 0.3 eV": 0.51, "0 to 1.5 eV": 1.35}, "shares_at_the_fermi_level_percent": {"Ba 5d": 69, "P 3p": 2, "the rest": 29}, "states_at_the_fermi_level_per_eV_per_atom_of_its_element": {"Ba 5d": 0.16, "P 3p": 0.017}}, "structure": {"cell": {"a": 4.616, "c": 35.046}, "sites": [["Ba", "3a", 0, 0, 0], ["Ba", "6c", 0, 0, 0.2154], ["P", "3b", 0, 0, 0.5]], "relaxed_in": "r²SCAN+rVV10", "starting_structure": "a calculated one from the Alexandria database"}, "ground_state": {"method": "r²SCAN+rVV10", "program": "our DFT code", "energy_above_hull_meV_per_atom": 41, "magnetic_order": "antiferromagnetic", "kind_of_order_is_decided_in_this_method": false}, "notes_on_the_results": {"notes": ["Within 1.5 eV of the Fermi level the density of states, per eV and atom and averaged over about 0.1 eV, is highest (2.06) at +0.55 eV. It stays above half of that from +0.28 to +1.43 eV. Within 1.5 eV of the Fermi level it is lowest (0.16) at −0.05 eV.", "The remaining notes are on the crystal's structure and ground state.", "The magnetic order is undecided, since the lowest states are too close to rank with confidence. DFT often gives a metal weak moments that the real one lacks, so this one's may not be real.", "In its magnetic order, a distortion shifts atoms by up to 0.04 Å, which is averaged out in the structure that is given.", "The ground state's bands, in r²SCAN+rVV10, touch or overlap only slightly, and that functional can close a real gap."]}, "run_times": {"this_property": ["Our DFT code, r²SCAN+rVV10 single point with density of states, with its SCF unconverged, 2 runs (16 atoms, 9×9×9 k-mesh, 17×17×17 k-mesh for the density of states, spin-polarised): 8.4 to 11 min each on 16 vCPUs.", "Our DFT code, r²SCAN+rVV10 single point with density of states, 2 runs (16 atoms, 9×9×9 k-mesh, 17×17×17 k-mesh for the density of states, spin-polarised): 12 to 13 min each on 32 vCPUs (AMD EPYC).", "Together these used 18 vCPU-hours.", "Of these, the runs added for the analysis of the shells (methods run: r²SCAN+rVV10) used 8.8 vCPU-hours.", "Of these, the runs added for the analysis of the Fermi level (methods run: r²SCAN+rVV10) used 9.7 vCPU-hours.", "A calculation may also rest on runs that weren't added for it."]}}